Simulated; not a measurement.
{"formula": "Rb3ErNb2O8", "space_group": "P-3m1", "property": "band gap", "method": {"name": "HSE06, without phonons or spin–orbit coupling", "program": "our DFT code"}, "notes": ["Real 4f levels can lie within the gap, and absorb light below it.", "The remaining notes are on the crystal's structure and ground state.", "Er is calculated as trivalent, with its 4f electrons held in the core, so their moment and levels are left out. Its PAW file is pslibrary's, regenerated with an added f projector that was set by agreement with VASP."], "structure": {"cell": {"a": 6.16, "c": 7.883}, "sites": [["Rb", "1a", 0, 0, 0], ["Rb", "2d", "1/3", "2/3", 0.3173], ["Er", "1b", 0, 0, 0.5], ["Nb", "2d", "1/3", "2/3", 0.7532], ["O", "2d", "1/3", "2/3", 0.9801], ["O", "6i", 0.1692, 0.8308, 0.6686]], "relaxed_in": "r²SCAN", "starting_structure": "a calculated one from the Alexandria database"}, "values": {"band_gap_eV": 5.97, "gap_type": "indirect", "valence_top_at": "M", "conduction_bottom_at": "Γ", "least_direct_gap_eV": 6.07, "least_direct_gap_at": "Γ"}, "ground_state": {"method": "r²SCAN", "program": "our DFT code", "energy_above_hull_meV_per_atom": 0, "band_gap_eV": 4.92, "magnetic_order_without_4f_moments": "none"}, "notes_on_the_results": {"on_the_method": {"known_error": "In our tests on 35 oxides of early transition metals to which it gave over 4 eV, HSE06's gap was always wider than the measured one, mostly an edge of absorption, by 1.0 eV on average."}}, "run_times": {"this_property": ["Our DFT code, HSE06 single point with band energies (14 atoms, 18 k-points, bands at 2 k-points): 26 s on 16 vCPUs (Intel Xeon)."]}}